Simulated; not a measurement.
{"formula": "SrPt4As6", "space_group": "C2/c", "property": "electric field gradients and quadrupole couplings", "method": {"name": "r²SCAN", "program": "dft", "known_error": "In our tests on 74 crystals, 83 quadrupole couplings of various elements lay typically 10% from the measured ones, and within 25% four times in five, though small ones can be far off."}, "notes": ["The gradients are for atoms at rest. Vzz is the tensor's principal value of largest size. A coupling is the size of eQVzz/h, for the isotope's tabulated quadrupole moment Q (Stone, IAEA, INDC(NDS)-0833, 2021). A site's number counts its element's sites in the structure's order.", "Spin–orbit coupling is left out, which can move the gradients at and beside Pt. In our tests it moved some heavy elements' by next to nothing, and Bi's in Bi₂Se₃ by over half.", "The remaining notes are on the crystal's structure and ground state.", "The ground state's band edges weren't searched for again with spin–orbit coupling, so its gap with that may be too wide. The ground state's two gaps alone don't show whether spin–orbit coupling has inverted the bands."], "caution": "Some of these results are doubtful; see the notes after them.", "structure": {"cell": {"a": 8.641, "b": 8.371, "c": 12.042, "beta": 90.9}, "sites": [["Sr", "4e", 0, 0.0941, 0.25], ["Pt", "4a", 0, 0, 0], ["Pt", "4b", 0, 0.5, 0], ["Pt", "8f", 0.2158, 0.2099, 0.7503], ["As", "8f", 0.1157, 0.4809, 0.6918], ["As", "8f", 0.1313, 0.2462, 0.9454], ["As", "8f", 0.2484, 0.3709, 0.4436]], "relaxed_in": "r²SCAN", "starting_structure": "a calculated one from the Materials Project"}, "values": {"sites": {"Sr": {"Vzz_1e21_V_per_m2": -3.29, "asymmetry": 0.42, "isotope": "87Sr", "quadrupole_coupling_size_MHz": 24.2, "highest_NQR_line_MHz": 3.98}, "Pt1": {"Vzz_1e21_V_per_m2": null}, "Pt2": {"Vzz_1e21_V_per_m2": null}, "Pt3": {"Vzz_1e21_V_per_m2": null}, "As1": {"Vzz_1e21_V_per_m2": 9.91, "asymmetry": 0.31, "Vzz_axis": "towards a neighbouring As", "isotope": "75As", "quadrupole_coupling_size_MHz": 74.5, "highest_NQR_line_MHz": 37.8}, "As2": {"Vzz_1e21_V_per_m2": 9.71, "asymmetry": 0.44, "Vzz_axis": "towards a neighbouring As", "isotope": "75As", "quadrupole_coupling_size_MHz": 73.0, "highest_NQR_line_MHz": 37.7}, "As3": {"Vzz_1e21_V_per_m2": 8.99, "asymmetry": 0.2, "Vzz_axis": "towards a neighbouring As", "isotope": "75As", "quadrupole_coupling_size_MHz": 67.6, "highest_NQR_line_MHz": 34.0}}}, "ground_state": {"method": "r²SCAN", "program": "dft", "energy_above_hull_meV_per_atom": 0, "magnetic_order": "none"}, "notes_on_the_results": {"notes": ["In 10²¹ V/m², Vzz comes out as +46.3 (asymmetry 0.38) at Pt1, −8.16 (asymmetry 0.36) at Pt2 and +42.5 (asymmetry 0.20) at Pt3. That isn't given as a value, since it's what is left of large parts that cancel, on which our codes have disagreed.", "By Löwdin's projections, As1's p orbital along the axis of Vzz holds 1.01 electrons, and the two across it 1.23 each on average; As2's p orbital along the axis of Vzz holds 1.02 electrons, and the two across it 1.24 each on average; As3's p orbital along the axis of Vzz holds 1.02 electrons, and the two across it 1.23 each on average. These counts move charge from anions to cations, so they compare only between sites with like neighbours, and to about 0.03 electron. In our tests such counts followed large changes of a gradient, but not always those of about 10%.", "The remaining notes are on the crystal's structure and ground state.", "In r²SCAN, a gap as narrow as this crystal's is often half the real one, or less."]}, "run_times": {"this_property": ["r²SCAN single point with electric field gradients (22 atoms, 96 k-points): 12 s on 16 vCPUs (AMD EPYC).", "r²SCAN single point (22 atoms, 96 k-points): 22 s on 16 vCPUs (AMD EPYC).", "Together these used 9.1 vCPU-minutes."]}}